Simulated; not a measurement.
{"formula": "Tl2TeI6", "space_group": "P2_1/c", "property": "refractive index and optical absorption", "method": {"name": "r²SCAN+rVV10 by independent particles, moved to HSE06's gap, without excitons, local fields, phonons or spin–orbit coupling", "program": "dft", "known_error": "In our tests on 54 crystals with direct gaps over 1.2 eV, it missed the refractive index measured below the gap by 3% on average, while Abbe numbers were about a quarter too high, and absorption near the edge was often only half the measured."}, "notes": ["If p, d or f levels of Tl, Te and I form a band edge, spin–orbit coupling mixes them, which can brighten a weak or forbidden transition, though not one that parity forbids, and can shrink the spread between polarisations.", "The onsets share the error of HSE06's gap. In our tests on ten halides of Tl or Pb, HSE06 without spin–orbit coupling missed the measured gap by 0.3 eV on average, either way.", "In our tests on five halides of Tl or Pb, HSE06's gap with the coupling was 0.4 to 1.0 eV narrower than the measured one.", "Coordinates of k are in the reciprocal axes of the conventional cell.", "The remaining notes are on the crystal's structure and ground state.", "Without spin–orbit coupling, the gap in r²SCAN+rVV10 of a halide of Tl or Pb is typically about 10% too narrow.", "With spin–orbit coupling a gap in r²SCAN+rVV10 is usually too narrow, so it needn't be nearer the real one than the gap without."], "caution": "Some of these results are doubtful; see the notes after them.", "values": {"refractive_index_at_long_wavelengths": 2.79, "electronic_permittivity": 7.81, "refractive_index_at_589_nm": 3.49, "refractive_index_at_589_nm_by_polarisation": {"along b": 3.43, "nearly perpendicular to the bc plane": 3.46, "at 9° from c": 3.57}, "birefringence_at_long_wavelengths": 0.022, "birefringence_at_589_nm": 0.133, "abbe_number": null, "onset_of_direct_absorption_at_1_per_μm_eV": 2.2, "onset_above_band_gap_eV": 0.14, "onset_of_direct_absorption_at_10_per_μm_eV": 2.4, "direct_absorption_at_589_nm_per_μm": 0, "efficiency_of_an_ideal_solar_cell_0.5_μm_thick_by_direct_absorption_percent": 17.3}, "structure": {"cell": {"a": 7.682, "b": 8.34, "c": 13.541, "beta": 123.75}, "sites": [["Tl", "4e", 0.2903, 0.096, 0.753], ["Te", "2a", 0, 0, 0], ["I", "4e", 0.1619, 0.0061, 0.2553], ["I", "4e", 0.2266, 0.6947, 0.0394], ["I", "4e", 0.3616, 0.1917, 0.0443]], "relaxed_in": "r²SCAN+rVV10", "starting_structure": "a measured one from the Crystallography Open Database"}, "ground_state": {"method": "r²SCAN+rVV10", "program": "dft", "energy_above_hull_meV_per_atom": 0, "magnetic_order": "none"}, "notes_on_the_results": {"notes": ["Every transition is moved up by 0.38 eV, which makes the least direct gap 2.16 eV, as in HSE06. The band gap in HSE06 is 2.06 eV, and without phonons nothing is absorbed between the two.", "The transition across r²SCAN+rVV10's least direct gap, at the zone-boundary point k = (0.5, 0, 0), is weak: its Kane energy 2|p|²/m is 0.60 eV, as a mean over polarisations. That is summed over the 2 transitions within about 0.03 eV of the lowest. The first transition at that point whose mean Kane energy is 1 eV or more lies 0.48 eV higher.", "Some polarisation reaches 1 per μm at 2.17 eV, and at 2.27 eV all of them do, a spread of 0.10 eV. The first polarisation lies at 8° from c and the last along b, 90° apart.", "Up to 9 eV, the mean ε₂, smoothed by 0.1 eV, has peaks of 16 at 2.9 eV and 7.7 at 5.4 eV.", "The mean index rises by 1.0121 from 656 to 486 nm, for an Abbe number of 2.5, which doesn't count, since the crystal absorbs at or near those wavelengths.", "Sunlight (AM1.5G) offers 13.3 mA/cm² above the band gap of 2.06 eV, of which a film 500 nm thick on a mirror, with no reflection at its front, absorbs 10.7 by direct transitions. With only the radiative loss of a perfect absorber with that gap, a film's efficiency would be 17.3%.", "Spin–orbit coupling, which is left out, narrows the least direct gap by 0.29 eV, and may move the onsets by as much. The absorption at 589 nm could then be much stronger.", "The remaining notes are on the crystal's structure and ground state.", "Only estimates put some other structures of this formula higher, so one may still be lower. They rest partly on a stored DFT result in the DFT code's r²SCAN+rVV10, and partly on a structure that a learned potential relaxed, and DFT didn't.", "The ground state's band edges weren't searched for again with spin–orbit coupling, so its gap with that may be too wide."]}, "run_times": {"this_property": ["HSE06 single point with band energies (18 atoms, 18 k-points, bands at 8 k-points): 46 s on 32 vCPUs (AMD EPYC).", "r²SCAN+rVV10 single point with independent-particle optics, 2 runs (18 atoms, 24 k-points): 31 s (1 k-point for the optics, 39 empty bands) and 12 min (120 empty bands, k·p interpolation between the k-points) on 16 vCPUs (Intel Xeon).", "Together these used 3.8 vCPU-hours."]}}